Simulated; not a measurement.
{"material": "amorphous La₇₃Hf₂₇ oxide", "nominal_atomic_percent": {"Hf": 10.25, "La": 27.7, "O": 62.05}, "how_its_cells_were_made": "The learned potential PET-MAD-S 1.6 cooled 6 melts of about 101 atoms (starting temperature 4000 to 4500 K) at 89 to 99 K/ps, with its pressure corrected to DFT's, to 45% of their starting temperature, and then to 300 K in a few ps. VASP, in r²SCAN+rVV10 without spin, then relaxed each glass's atoms and volume at 0 K. Springs kept the hot anions from pairing. So fast a quench leaves more disorder than a real glass has, and the composition may really crystallise or unmix.", "cell": "Number 2 of 6. One cell's values scatter about the glass's.", "atoms_in_the_cell": {"Hf": 10, "La": 28, "O": 62}, "structure": {"method": "A learned potential's quench, last relaxed in r²SCAN+rVV10 by our DFT code.", "cubic_cell_side_angstrom": 11.688, "positions_angstrom": {"Hf": [[1.52, 2.49, 2.31], [4.05, 5.94, 2.09], [5.74, 4.98, 4.77], [10.62, 0.34, 0.94], [7.67, 1.63, 0.05], [2.68, 4.49, 4.76], [4.94, 6.22, 7.7], [9.59, 6.72, 11.09], [4.36, 3.11, 7.76], [9.67, 11.66, 4.57]], "La": [[5.59, 10.27, 2.47], [0.61, 5.64, 1.78], [6.55, 11.46, 7.83], [5.11, 2.51, 2.11], [1.89, 10.64, 2.16], [9.23, 3.72, 2.75], [4.09, 7.95, 11.21], [7.53, 8.82, 5.61], [10.18, 8.92, 2.57], [11.19, 6.36, 5.1], [3.74, 9.44, 8.06], [4.25, 0.3, 10.93], [0.87, 9.76, 10.4], [9.93, 8.33, 8.19], [2.96, 4.11, 10.97], [6.74, 4.66, 10.51], [3.04, 8.17, 4.53], [7.38, 9.99, 10.86], [9.73, 0.38, 9.08], [8.31, 5.14, 7.07], [10.88, 3.32, 10.67], [1.49, 1.44, 8.71], [0.42, 9.93, 6.09], [3.62, 0.69, 5.19], [11.53, 2.73, 5.71], [7.02, 1.88, 4.86], [1.57, 6.14, 8.24], [7.11, 7.08, 1.73]], "O": [[0.24, 7.66, 6.94], [3.02, 4.15, 2.44], [8.05, 11.57, 5.77], [11.64, 3.74, 3.14], [8.47, 3.01, 10.44], [11.54, 10.11, 0.92], [11.4, 0.34, 5.46], [2.58, 6.25, 0.62], [10.93, 5.4, 11.62], [0.42, 0.84, 2.28], [5.45, 1.66, 6.83], [11.29, 10.41, 8.4], [7.43, 2.37, 2.11], [3.7, 2.28, 9.52], [10.16, 4.52, 5.94], [3.08, 1.33, 1.52], [1.1, 3.44, 0.58], [5.38, 7.41, 9.17], [5.59, 9.79, 6.51], [6.13, 4.39, 8.11], [9.43, 2.0, 4.4], [7.56, 4.17, 4.92], [2.32, 8.1, 9.54], [8.35, 10.0, 8.54], [5.28, 10.36, 9.63], [9.08, 7.15, 6.34], [11.0, 7.89, 10.15], [4.91, 3.2, 4.41], [5.52, 0.64, 3.68], [5.84, 2.73, 11.53], [1.64, 6.14, 3.87], [10.24, 6.55, 2.85], [8.89, 8.27, 0.49], [7.23, 0.7, 9.81], [3.05, 10.06, 0.27], [1.19, 3.99, 9.51], [5.17, 5.82, 0.35], [3.57, 10.38, 3.69], [3.69, 5.05, 8.91], [6.05, 8.78, 0.56], [4.13, 4.62, 6.32], [2.08, 2.5, 4.33], [11.52, 0.75, 10.75], [6.22, 0.05, 0.66], [6.32, 6.47, 6.15], [0.88, 9.02, 3.77], [8.2, 5.55, 0.4], [4.05, 6.02, 4.22], [7.34, 8.83, 3.36], [9.81, 2.22, 0.95], [9.57, 11.25, 2.61], [5.97, 5.23, 2.78], [3.39, 7.29, 6.93], [9.9, 9.62, 4.94], [2.59, 10.56, 6.31], [4.2, 7.9, 2.38], [2.51, 11.21, 9.38], [8.78, 6.27, 9.32], [8.98, 11.62, 11.49], [2.73, 2.22, 6.94], [1.26, 4.78, 6.12], [10.94, 2.07, 8.09]]}}, "density": {"method": "The volume that VASP's r²SCAN+rVV10 gave after the learned potential's quench.", "known_error": "It was 4% from the measured density (root mean square) in 45 oxide glasses and dense films.", "g_per_cm3": 6.93}, "thermal_conductivity": {"method": "Calculated by the harmonic theory of Allen and Feldman, in r²SCAN+rVV10 without spin, by our plane-wave PAW DFT code. That relaxed the cell's atoms again at its volume, to 0.003 eV/Å, and found its force constants by perturbation theory, at 500 eV and Γ. They were interpolated to 4×4×4 wavevectors, with the long-ranged forces of the Born charges. A mode's diffusivity sums its couplings to the others by the heat flux, and we gave that sum's delta function a Gaussian's standard deviation of 0.86 meV, which is four spacings of the lower half of the modes. The modes have Bose–Einstein statistics, and the structure is frozen at every temperature. Anharmonicity, the long free paths of sound waves, any electrons' heat and a film's interfaces are left out.", "known_error": "It usually reads low, and it failed its check on films. For about 55 bulk oxide glasses at room temperature, it gave a median 0.8 of the measured value, and 0.65 to 1.1 for eight in ten. About a quarter of those were measured as diffusivities, which we multiplied by our own heat capacities. For 19 oxide and nitride films the median was 0.8 too, but that range was 0.5 to 1.6, and it predicted the changes between one laboratory's films no better than assuming none. In–Zn and In–Ga–Zn oxides read 0.45 to 0.75, and no oxide of Hf or Zr could be checked. Other temperatures are nearly unchecked, and the cold values can be much lower still, as Si₃N₄'s was at 100 K.", "at_300_k_w_per_m_k": 0.729, "along_x_y_and_z_at_300_k_w_per_m_k": [0.732, 0.73, 0.726], "by_temperature_w_per_m_k": {"100 K": 0.422, "150 K": 0.551, "200 K": 0.636, "250 K": 0.692, "300 K": 0.729, "400 K": 0.773, "500 K": 0.796, "600 K": 0.809}}, "dielectric_response": {"method": "Perturbation theory in r²SCAN+rVV10 by our DFT code, on a shifted 2×2×2 mesh, with the ions' part from the harmonic modes at Γ. One soft mode can dominate that part in a cell.", "known_error": "These weren't themselves checked against measurements. In 356 oxide cells both constants were a median 2% above those of a method in VASP, whose static constant erred by about 25% against measured oxides. That one was 1.6 to 1.8 times too high for five of nine films with much La or Zr, and only 0.4 to 0.6 of the four highest measured constants, those of Nb₂O₅, SrTa₂O₆, LaLuO₃ and a bismuth borate.", "electronic_dielectric_constant": 4.24, "static_dielectric_constant": 23.9, "mean_born_charges_e": {"Hf": 4.65, "La": 4.09, "O": -2.59}}, "run_times": ["r²SCAN+rVV10 relaxation, perturbation theory with a field and Allen–Feldman sums in our DFT code (100 atoms): 828 s on 16 vCPUs (AMD EPYC)."]}